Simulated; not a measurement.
{"formula": "GdYb2VO6", "space_group": "C2/m", "property": "plasma frequency and Fermi velocity", "method": {"name": "r²SCAN+U (U = 1 eV on V)", "program": "The DFT code and BoltzTraP2 26.3.1", "known_error": "In our tests on 28 metals, its plasma frequencies missed the measured ones by 13% in the median and were mostly too high, most of all in the magnets Fe and FeSn, at 1.7 and 2.6 times the measured."}, "notes": ["BoltzTraP2 interpolated the bands from 1161 irreducible k-points. The sums over the Fermi surface are at 300 K, without spin–orbit coupling. The plasma frequency is Drude's, unscreened. All electrons are taken to have one mean free path λ, which isn't calculated. Correlations that make electrons heavier are left out.", "These figures depend on the U, and this method can leave a real Mott insulator metallic.", "These are the figures of the magnetic order that is given, and can change much with that order.", "The remaining notes are on the crystal's structure and ground state.", "r²SCAN binds trivalent Yb too weakly, by about 0.6 eV for each Yb atom beyond its usual error, and divalent YbCl₂ by 0.4, in our tests against measurement. It also puts Yb's filled 4f levels too high, which narrows the gap of a compound of divalent Yb or closes it.", "r²SCAN+U can choose the wrong magnetic order, or give one to a crystal that really has none."], "caution": "The crystal's structure or ground state is in some doubt; see the notes after the results.", "structure": {"cell": {"a": 9.592, "b": 5.685, "c": 5.606, "beta": 123.25}, "sites": [["Gd", "2a", 0, 0, 0], ["Yb", "4i", 0.2465, 0, 0.7084], ["V", "2d", 0, 0.5, 0.5], ["O", "4i", 0.2805, 0, 0.1472], ["O", "8j", 0.0781, 0.2613, 0.3477]], "relaxed_in": "r²SCAN+U (U = 1 eV on V)", "starting_structure": "a calculated one from the Alexandria database"}, "values": {"plasma_frequency_eV": 0.38, "rms_fermi_velocity_1e5_m_per_s": 0.21, "resistivity_times_mean_free_path_1e-16_ohm_m2": 85.0, "lowest_plasma_frequency_eV": 0.24, "highest_plasma_frequency_eV": 0.46, "resistivity_times_mean_free_path_along_best_axis_1e-16_ohm_m2": 62.2, "resistivity_times_mean_free_path_along_worst_axis_1e-16_ohm_m2": 193, "spin_polarisation_of_current_percent": 100}, "ground_state": {"method": "r²SCAN+U", "program": "dft", "energy_above_hull_meV_per_atom": 158, "magnetic_order": "ferrimagnetic", "kind_of_order_is_decided_in_this_method": false}, "notes_on_the_results": {"notes": ["The plasma frequency is 0.46 eV at 12° from a, 0.41 along b and 0.24 at 12° from the normal to the ab plane, with a root mean square of 0.38.", "The resistivity times λ is 62.2 × 10⁻¹⁶ Ω m² at 10° from a, 71.2 along b and 193 at 10° from the normal to the ab plane, with a harmonic mean of 85.0.", "The mean plasma frequency is 0.38 eV for the majority spin and 0.00 eV for the minority spin, which add in squares. In these sums the two spins have 1.56 and 0.00 states per eV and atom. With one relaxation time, the current's spin polarisation is 100%, in favour of the majority spin.", "The remaining notes are on the crystal's structure and ground state.", "The magnetic order is undecided, since the lowest states are too close to rank with confidence.", "Against the structure on which the magnetic orders were first compared, the lowest one's relaxation strains the crystal by up to 1.8% and shifts atoms by up to 0.06 Å.", "The crystal comes out as a metal with its U, which suits insulators: a U favours moments, and an order of charges or orbitals that would open a gap can be missed."]}, "run_times": {"this_property": ["r²SCAN+U single point with band energies, 6 runs (10 atoms, 768 k-points, spin-polarised): from 2.1 min (bands at 418 k-points) to 5.0 min (bands at 581 k-points) on 16 vCPUs (Intel Xeon), summing to 24 min.", "BoltzTraP2, band interpolation and Boltzmann transport, 3 runs (10 atoms, 4 bands): from 4 s (165 irreducible k-points) to 9 s (1,161 irreducible k-points) on 4 vCPUs (AMD EPYC), summing to 17 s.", "Together these used 6.4 vCPU-hours."]}}